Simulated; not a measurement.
{"formula": "CaMg2N2", "space_group": "P-3m1", "property": "point defect", "of": {"defect": "Co on Mg's site"}, "method": {"name": "HSE06 supercell at one k-point, with the atoms held where r²SCAN left them after a search in PBEsol, and corrected for its size", "program": "VASP 6.6.1, with our DFT code for the band gap and the permittivities, and pydefect 0.10.1 for the correction", "known_error": "Twelve levels of V to Ni in five semiconductors, none an oxide or halide, lay 0.2 eV too near the valence band on average and up to 0.75."}, "notes": ["Charges from +3 to −3 were calculated, in a supercell of 90 atoms whose images lie 10.6 Å apart. There, at one mean-value k-point, away from Γ, VASP relaxed 37 defect structures with PBEsol, and then, with r²SCAN, the best at each charge that the defect held. A relaxation stops, often at its first step in the second functional, once it is predicted to gain under 4 meV more in the first or 8 meV in the second, and that gain is counted. One that runs out of steps may have up to 50 meV left. The size correction (after Kumagai and Oba) uses a static permittivity of 13 to 21 by axis.", "Only the nearest neighbours are listed, so longer bonds may be left out.", "The remaining notes are on the crystal's structure and ground state.", "The gap in r²SCAN is typically 20 to 30% too narrow, by our tests."], "caution": "Some of these results are doubtful; see the notes after them.", "values": {"host_band_gap_eV": 3.25, "stable_charges": [2, 1, 0, -1], "transition_levels": [{"charges": "+2/+1", "above_valence_band_eV": 0.26, "below_conduction_band_eV": 2.99}, {"charges": "+1/0", "above_valence_band_eV": 0.39, "below_conduction_band_eV": 2.87}, {"charges": "0/-1", "above_valence_band_eV": 2.66, "below_conduction_band_eV": 0.59}]}, "structure": {"cell": {"a": 3.53, "c": 6.056}, "sites": [["Ca", "1a", 0, 0, 0], ["Mg", "2d", "1/3", "2/3", 0.3598], ["N", "2d", "1/3", "2/3", 0.7331]], "relaxed_in": "r²SCAN", "starting_structure": "a calculated one from the Materials Project"}, "ground_state": {"method": "r²SCAN", "program": "our DFT code", "energy_above_hull_meV_per_atom": 0, "magnetic_order": "none"}, "notes_on_the_results": {"notes": ["VASP then ran HSE06 on six of the defect's structures and on the perfect cell, with the atoms held. Those are the states that were stable in r²SCAN or might become so, with any other spin that lay lowest in PBEsol but that neither of the two could hold, and the hybrid hasn't tested any other charge. The valence-band top is the perfect cell's highest level, moved by r²SCAN's step from its k-point to the true top, and the gap of 3.3 eV is HSE06's by our DFT code.", "As the Fermi level rises through the gap, the defect's charge goes from +2 to +1, then 0, then −1. (+2/+1) lies 0.26 eV above the valence-band top and 2.99 eV below the conduction-band bottom. (+1/0) lies 0.39 eV above the valence-band top and 2.87 eV below the conduction-band bottom. (0/−1) lies 2.66 eV above the valence-band top and 0.59 eV below the conduction-band bottom.", "Counting from the valence-band top, the study from r²SCAN's energies, in the same gap, has (+2/+1) at 0.75 eV; (+1/0) at 0.84 eV; (0/−1) at 2.51 eV.", "At a charge of +1, with four unpaired electrons and 77% of the atoms' spin on one Co, it has 3 N at 1.90 Å, where Mg had 4 N at 2.11 to 2.26 Å (of which 1 N is now 2.86 Å away), and lies 0.3 Å off the site. At a charge of 0, with three unpaired electrons and 90% of the atoms' spin on one Co, it has 4 N at 2.05 to 2.38 Å, where Mg had 4 N at 2.11 to 2.26 Å. At a charge of +2, with five unpaired electrons and 67% of the atoms' spin on one Co, it has 4 N at 1.95 to 2.01 Å, where Mg had 4 N at 2.11 to 2.26 Å. At a charge of −1, with two unpaired electrons and 94% of the atoms' spin on one Co, it has 3 N at 2.08 Å, where Mg had 4 N at 2.11 to 2.26 Å (of which 1 N is now 2.85 Å away), and lies 0.3 Å off the site.", "Where Co has a partly filled d or f shell, its levels are less sure, since its structures and spins come from semilocal functionals, and a hybrid too can misplace such a shell. That near the valence-band top, and at so high a charge, (+2/+1) may not lie in the gap at all, given the error of the correction for the cell's size.", "The charge +1 is stable by only 0.07 eV, which is within this method's error, so it may not be stable at all. HSE06 often makes so wide a gap too narrow, by a few tenths of an eV or, in the widest, by over 2 eV, so levels may lie further from one edge or both than is given, and one just inside the true gap may be missed."]}, "run_times": {"this_property": ["Our DFT code, r²SCAN single point (5 atoms, 196 k-points): 4 s on 4 vCPUs (AMD EPYC).", "Our DFT code, HSE06 single point with band energies (5 atoms, 196 k-points, bands at 2 k-points): 14 s on 16 vCPUs (AMD EPYC).", "Our DFT code, r²SCAN single point with band energies (5 atoms, 320 k-points, bands at 4 k-points): 5 s on 4 vCPUs (AMD EPYC).", "Our DFT code, r²SCAN DFPT Γ-point phonons, permittivity and Born charges with their ground state (5 atoms, 288 k-points, further k-points of its own for the field's response): 13 s on 16 vCPUs (AMD EPYC).", "pydefect, finite-size charge corrections, 46 runs: 2 to 5 s each on 4 vCPUs (AMD EPYC), summing to 2.0 min.", "Its runs, timed or not, include those on the perfect crystal, and the semilocal search for the defect's structures."]}}